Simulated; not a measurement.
{"formula": "C12H12F12", "space_group": "P-1", "property": "relaxed structure and formation energy", "method": {"name": "r²SCAN+rVV10", "program": "dft", "known_error": "On molecular and organic crystals with hydrogen in our tests, none with a Hubbard U, it put 14 formation energies 0.1 eV per atom below their measured enthalpies, and made volumes 5% too small, on average. Its competing phases and elements may have used any of our builds. Put on one zero, their energies agreed within 0.13 meV per atom in nine of ten, but about one magnetic run in fifty ended in another state."}, "notes": ["The hull is built from a list of measured and predicted phases of these elements, in the same method. Most of those were relaxed by a learned potential and then loosely by DFT, which in a few left the potential's cell as it was.", "The formation energy leaves out zero-point energy, which matters with so much hydrogen.", "The cohesive energy is relative to free atoms, and not to free molecules.", "An organic compound can lie far above the hull and still keep, since its bonds change only over high barriers.", "The groups are judged by their atoms' distances, and leave out bonds to metals.", "A label such as C1 counts that element's sites, in the structure's order.", "The formation energy is relative to graphite, H₂ molecules and F₂ molecules.", "Our list of phases has no other structure of this formula, so none was compared.", "In a crystal of molecules, the gap in r²SCAN+rVV10 was typically 35 to 45% narrower than by G₀W₀ in our tests."], "structure": {"cell": {"a": 6.142, "b": 6.43, "c": 8.797, "alpha": 71.19, "beta": 82.19, "gamma": 88.85}, "sites": [["C", "2i", 0.0604, 0.3869, 0.1615], ["C", "2i", 0.0768, 0.6378, 0.089], ["C", "2i", 0.1179, 0.7082, 0.9037], ["C", "2i", 0.2307, 0.6699, 0.3367], ["C", "2i", 0.2572, 0.7305, 0.1519], ["C", "2i", 0.3828, 0.7951, 0.4026], ["H", "2i", 0.0238, 0.3351, 0.2935], ["H", "2i", 0.0773, 0.292, 0.8735], ["H", "2i", 0.1222, 0.8869, 0.8519], ["H", "2i", 0.2191, 0.3191, 0.1316], ["H", "2i", 0.2786, 0.6508, 0.8659], ["H", "2i", 0.2591, 0.4948, 0.3893], ["F", "2i", 0.0188, 0.7134, 0.3916], ["F", "2i", 0.2704, 0.9547, 0.0848], ["F", "2i", 0.3203, 1.0011, 0.3828], ["F", "2i", 0.3775, 0.6928, 0.5636], ["F", "2i", 0.4086, 0.1999, 0.6658], ["F", "2i", 0.458, 0.6548, 0.1067]], "relaxed_in": "r²SCAN+rVV10", "before_relaxation": {"source": "a measured one from the Crystallography Open Database", "space_group": "P-1", "cell": {"a": 6.365, "b": 6.829, "c": 8.949, "alpha": 71.54, "beta": 82.58, "gamma": 89.22}, "sites": [["C", "2i", 0.063, 0.4002, 0.1572], ["C", "2i", 0.0791, 0.6352, 0.0844], ["C", "2i", 0.1103, 0.6944, 0.903], ["C", "2i", 0.2334, 0.6829, 0.3222], ["C", "2i", 0.2512, 0.7309, 0.1422], ["C", "2i", 0.3842, 0.8011, 0.3811], ["H", "2i", 0.0367, 0.365, 0.2708], ["H", "2i", 0.0532, 0.3111, 0.8836], ["H", "2i", 0.11, 0.842, 0.8577], ["H", "2i", 0.197, 0.3453, 0.1302], ["H", "2i", 0.2457, 0.6481, 0.869], ["H", "2i", 0.254, 0.538, 0.3697], ["F", "2i", 0.032, 0.7235, 0.3775], ["F", "2i", 0.2564, 0.9398, 0.0732], ["F", "2i", 0.3472, 0.9961, 0.3445], ["F", "2i", 0.3694, 0.7293, 0.5388], ["F", "2i", 0.4196, 0.2186, 0.6712], ["F", "2i", 0.4455, 0.6665, 0.0961]]}}, "values": {"formation_energy_eV_per_atom": -0.894, "energy_above_hull_meV_per_atom": 225, "cohesive_energy_eV_per_atom": 4.54, "band_gap_eV": 6.9, "gap_is_direct": false, "least_direct_gap_eV": 7.01, "density_g_per_cm3": 1.96, "volume_Å3_per_atom": 9.05, "magnetic_order": "none", "covalent_groups_of_non_metals_per_formula_unit": {"C12H12F12": 1}, "dimensions_of_bonding": 0, "is_polar": false, "nearest_neighbours_Å": {"C–H": 1.09, "C–F": 1.33}, "neighbours": {"C1 and C3": "2 H at 1.09 Å (107° apart) and 2 C at 1.52 to 1.53 Å (C–C–C 111°)", "C2": "1 H at 1.10 Å and 3 C (1 at 1.52 and 2 at 1.53 Å)", "C4": "1 H at 1.09 Å, 1 F at 1.38 Å and 2 C at 1.53 Å", "C5": "2 F at 1.37 Å (106° apart) and 2 C at 1.52 and 1.53 Å", "C6": "3 F (1 at 1.33, 1 at 1.34 and 1 at 1.35 Å) and 1 C at 1.53 Å", "H1, H2, H3, H4, H5 and H6": "1 C at 1.09 to 1.10 Å", "F1, F2, F3, F4, F5 and F6": "1 C at 1.33 to 1.38 Å"}, "lowest_mixture_of_other_formulas": [{"formula": "HF", "space_group": "Cmc2_1", "share_of_atoms": 0.667, "formation_energy_eV_per_atom": -1.678, "structure_is_from": "our own calculations"}, {"formula": "C", "share_of_atoms": 0.333}], "energy_above_that_mixture_meV_per_atom": 225}, "measured": ["Measured at an unlisted temperature: a = 6.365 Å, b = 6.829 Å, c = 8.949 Å, α = 71.54°, β = 82.58° and γ = 89.22° (Chambers et al., Journal of the Chemical Society, Perkin Transactions 1, 2000; COD 7213227). The relaxed volume is 10.9% smaller. In the measured cell, the relaxed fractional coordinates put the farthest atom 0.37 Å from its measured place. One C atom's 3 nearest F in the measured crystal lie at a mean of 1.31 Å, and in the relaxed one the same atoms lie at a mean of 1.34 Å. Either the calculation or the measurement may be at fault, since published coordinates are often much less sure than the cell.", "Measured: volume 10.16 Å³/atom (293 K, diffraction)."], "notes_on_the_results": {"notes": ["DFT reaches this structure both by itself and after a learned potential has taken the relaxation's first steps. No distortion of lower symmetry was looked for, except any that an order of spins or orbitals brings, so the crystal may be unstable against one.", "Its volume ends 11% smaller than in the measured structure from which it began. The calculation leaves out thermal and zero-point expansion.", "The strongest bonds, judged by their lengths, form separate C₁₂H₁₂F₁₂ groups, and the shortest contact between those is H–F at 2.44 Å. Between atoms other than H it is F–F at 2.75 Å.", "No moments survive from a start with parallel spins.", "The band gap is indirect, from the zone-boundary point k = (0.5, 0.5, 0.5) to the zone-boundary point k = (0.5, 0, 0). The least direct gap lies at the zone-boundary point k = (0.5, 0, 0). Here k is in the reciprocal axes of the conventional cell."]}, "run_times": {"relaxation_and_ground_state": ["The learned potential PET-MAD, first guess at the structure, which DFT may not use (36 atoms): 17 s on 4 vCPUs (Intel Xeon).", "r²SCAN+rVV10 single point, 2 runs (36 atoms, 32 k-points, spin-polarised): 9 to 10 s each on 16 vCPUs (AMD EPYC).", "r²SCAN+rVV10 relaxation, 4 runs (36 atoms): from 11 s (24 k-points, 6 steps) to 19 s (32 k-points, 11 steps) on 16 vCPUs (AMD EPYC), summing to 57 s.", "r²SCAN+rVV10 single point with band energies, 3 runs (36 atoms, 36 k-points): from 8 s (bands at 30 k-points) to 16 s (bands at 146 k-points) on 16 vCPUs (AMD EPYC), summing to 37 s.", "Together these used 31 vCPU-minutes."]}}